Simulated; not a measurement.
{"formula": "C12H12Cl4N2Pd", "space_group": "P-1", "property": "electric field gradients and quadrupole couplings", "method": {"name": "r²SCAN+rVV10", "program": "dft", "known_error": "In our tests on 74 crystals, 83 quadrupole couplings of various elements lay typically 10% from the measured ones, and within 25% four times in five, though small ones can be far off."}, "notes": ["The gradients are for atoms at rest. Vzz is the tensor's principal value of largest size. A coupling is the size of eQVzz/h, for the isotope's tabulated quadrupole moment Q (Stone, IAEA, INDC(NDS)-0833, 2021). A site's number counts its element's sites in the structure's order.", "Our tests had no ²H, and no ¹⁴N in a molecule. Where water or a CH₃, NH₃ or NH₄ group turns, a measured coupling is an average, and can be far smaller."], "caution": "The crystal's structure or ground state is in some doubt; see the notes after the results.", "structure": {"cell": {"a": 6.682, "b": 7.163, "c": 8.048, "alpha": 71.41, "beta": 74.4, "gamma": 78.68}, "sites": [["N", "2i", 0.2104, 0.536, 0.7232], ["H", "2i", 0.1287, 0.7168, 0.4873], ["H", "2i", 0.152, 0.6481, 0.7839], ["H", "2i", 0.2696, 0.4545, 0.3284], ["H", "2i", 0.3001, 0.3523, 0.9533], ["H", "2i", 0.4501, 0.1394, 0.3225], ["H", "2i", 0.4542, 0.0766, 0.8154], ["Pd", "1a", 0, 0, 0], ["C", "2i", 0.1985, 0.5704, 0.5518], ["C", "2i", 0.2777, 0.424, 0.4674], ["C", "2i", 0.2976, 0.3632, 0.8169], ["C", "2i", 0.3711, 0.2402, 0.5591], ["C", "2i", 0.3793, 0.212, 0.7383], ["C", "2i", 0.4572, 0.0924, 0.4632], ["Cl", "2i", 0.079, 0.0592, 0.2417], ["Cl", "2i", 0.2481, 0.7217, 0.0238]], "relaxed_in": "r²SCAN+rVV10", "starting_structure": "a measured one from the Crystallography Open Database"}, "values": {"sites": {"N": {"Vzz_1e21_V_per_m2": 1.95, "asymmetry": 0.42, "isotope": "14N", "quadrupole_coupling_size_MHz": 0.964, "highest_NQR_line_MHz": 0.825}, "H1": {"Vzz_1e21_V_per_m2": 2.64, "asymmetry": 0.07, "isotope": "2H", "quadrupole_coupling_size_MHz": 0.182, "highest_NQR_line_MHz": 0.14}, "H2": {"Vzz_1e21_V_per_m2": 2.86, "asymmetry": 0.12, "isotope": "2H", "quadrupole_coupling_size_MHz": 0.197, "highest_NQR_line_MHz": 0.154}, "H3": {"Vzz_1e21_V_per_m2": 2.74, "asymmetry": 0.06, "isotope": "2H", "quadrupole_coupling_size_MHz": 0.19, "highest_NQR_line_MHz": 0.145}, "H4": {"Vzz_1e21_V_per_m2": 2.79, "asymmetry": 0.08, "isotope": "2H", "quadrupole_coupling_size_MHz": 0.193, "highest_NQR_line_MHz": 0.148}, "H5": {"Vzz_1e21_V_per_m2": 2.76, "asymmetry": 0.1, "isotope": "2H", "quadrupole_coupling_size_MHz": 0.191, "highest_NQR_line_MHz": 0.148}, "H6": {"Vzz_1e21_V_per_m2": 2.83, "asymmetry": 0.08, "isotope": "2H", "quadrupole_coupling_size_MHz": 0.196, "highest_NQR_line_MHz": 0.151}, "Pd": {"Vzz_1e21_V_per_m2": null}, "C1": {"Vzz_1e21_V_per_m2": -3.5, "asymmetry": 0.73}, "C2": {"Vzz_1e21_V_per_m2": 3.01, "asymmetry": 0.16}, "C3": {"Vzz_1e21_V_per_m2": -3.54, "asymmetry": 0.79}, "C4": {"Vzz_1e21_V_per_m2": 3.77, "asymmetry": 0.1}, "C5": {"Vzz_1e21_V_per_m2": 3.18, "asymmetry": 0.21}, "C6": {"Vzz_1e21_V_per_m2": 3.26, "asymmetry": 0.45}, "Cl1": {"Vzz_1e21_V_per_m2": 17.8, "asymmetry": 0.04, "Vzz_axis": "towards a neighbouring Pd", "isotope": "35Cl", "quadrupole_coupling_size_MHz": 35.3, "highest_NQR_line_MHz": 17.6}, "Cl2": {"Vzz_1e21_V_per_m2": 17.9, "asymmetry": 0.12, "Vzz_axis": "towards a neighbouring Pd", "isotope": "35Cl", "quadrupole_coupling_size_MHz": 35.4, "highest_NQR_line_MHz": 17.7}}}, "ground_state": {"method": "r²SCAN+rVV10", "program": "dft", "energy_above_hull_meV_per_atom": 179, "magnetic_order": "none"}, "notes_on_the_results": {"notes": ["In 10²¹ V/m², Vzz comes out as −18.5 (asymmetry 0.05) at Pd. That isn't given as a value, since it's what is left of large parts that cancel, on which our codes have disagreed.", "By Löwdin's projections, Cl1's p orbital along the axis of Vzz holds 1.65 electrons, and the two across it 1.95 each on average; Cl2's p orbital along the axis of Vzz holds 1.65 electrons, and the two across it 1.95 each on average. These counts move charge from anions to cations, so they compare only between sites with like neighbours, and to about 0.03 electron. In our tests such counts followed large changes of a gradient, but not always those of about 10%.", "The remaining notes are on the crystal's structure and ground state.", "In our tests on crystals of molecules, so narrow a gap in r²SCAN+rVV10 was typically 25 to 40% narrower than HSE06's."]}, "run_times": {"this_property": ["r²SCAN+rVV10 single point with electric field gradients (31 atoms, 144 k-points): 16 s on 16 vCPUs (AMD EPYC).", "r²SCAN+rVV10 single point (31 atoms, 144 k-points): 28 s on 16 vCPUs (AMD EPYC).", "Together these used 12 vCPU-minutes."]}}